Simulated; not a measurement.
{"formula": "Zr5PtZn4", "space_group": "P4/mmm", "property": "optical response and colour of a metal", "method": {"name": "r²SCAN", "program": "dft", "known_error": "In our tests on 21 metals, its reflectance near 633 nm missed the measured one by 4 percentage points in the median, but by 19 to 28 in copper, TiN and AuAl₂, and in an earlier test by 38 in VN."}, "notes": ["The spectrum is that of independent particles, without local fields or spin–orbit coupling. The free electrons' damping isn't calculated, but taken as 0.1 eV. The transitions between bands are smeared by 0.1 eV, and their lifetimes, which would smooth peaks and dips, are left out.", "A reflectance is a flat surface's at normal incidence, and the colour is that of its mirror reflection in daylight. They and ε are means over polarisations. The film is free-standing and has that mean ε, and the sunlight is AM1.5G. The sphere is far smaller than the wavelength, and a value for a range is a mean over photon energy.", "The lowest plasmon is taken as the first energy at which ε₁ rises through zero with an ε₂ under 2, or under 5 if that zero is sharp. The strongest peak of energy loss can lie far higher. Over 8 eV ε₁ often grazes zero, so the plasmon can be many eV wide, and another zero could have counted. Its energy hasn't been tested against measurement."], "values": {"unscreened_plasma_energy_of_free_electrons_eV": 2.89, "least_unscreened_plasma_energy_over_polarisations_eV": 1.99, "polarisation_of_plasmon_and_onset": "across c", "lowest_plasmon_eV": 15.1, "interband_onset_eV": null, "reflectance_percent": {"450 nm": 52, "550 nm": 58, "633 nm": 56, "650 nm": 56}, "permittivity_at_633_nm": {"ε1": 1.6, "ε2": 24}, "interband_ε2": {"0.5 eV": 46, "0.75 eV": 46, "1 eV": 35, "1.25 eV": 28, "1.5 eV": 27, "2 eV": 24, "3 eV": 12, "5 eV": 9.2}, "colour_CIELAB": {"L*": 80, "a*": -3, "b*": 4, "C*": 5}, "sunlight_absorbed_by_an_opaque_piece_percent": 43, "daylight_through_a_10_nm_film_percent": 20, "width_of_hyperbolic_range_eV": 0.0, "absorption_of_a_small_sphere_in_water_um2_per_um3": {"400 to 700 nm": 16, "700 to 1350 nm": 4.8}, "mean_interband_ε2_from_800_to_2500_nm": 35}, "structure": {"cell": {"a": 3.351, "c": 16.397}, "sites": [["Zr", "1a", 0, 0, 0], ["Zr", "2g", 0, 0, 0.2003], ["Zr", "2g", 0, 0, 0.4008], ["Pt", "1d", 0.5, 0.5, 0.5], ["Zn", "2h", 0.5, 0.5, 0.0999], ["Zn", "2h", 0.5, 0.5, 0.2988]], "relaxed_in": "r²SCAN", "starting_structure": "a calculated one from the Alexandria database"}, "ground_state": {"method": "r²SCAN", "program": "dft", "energy_above_hull_meV_per_atom": 49, "magnetic_order": "none"}, "notes_on_the_results": {"notes": ["The free electrons' plasma energy is 2.89 eV (3.2 across c and 2.0 along c). The plasmon is given for light polarised across c, where the crystal conducts best. That polarisation's ε₁ first rises through zero at 0.61 eV, but with an ε₂ of 41 that is too damped to count as a plasmon. The lowest zero that is sharp, or has little loss, is the plasmon at 15.10 eV.", "Up to 8 eV, the mean ε₂ of the transitions between bands has a local peak of 9.2 at 7.6 eV. For light polarised across c, the ε₂ of the transitions between bands is already over 1 at 0.3 eV, the lowest energy that is looked at, so no onset is given. A clear window, in which it stays under 1 just above the plasmon, is looked for only where the plasmon lies under 5 eV.", "At 633 nm, by axis, ε is 3.1 + 25i across c and −1.2 + 23i along c.", "The absorption of a small sphere of it in water has no strong, clear peak between 0.5 and 5 eV, but rises to 52 μm² per μm³ by 5 eV. The sphere's plasmon needs ε₁ near −3.5 and a small ε₂.", "From 6.01 eV to 6.37 eV, ε₁ is negative for one polarisation and positive for another, and that is the widest of several such stretches. But to count as hyperbolic it has to be larger in size than ε₂ in both, and no such range is 0.05 eV wide. Within that stretch it comes nearest at 6.16 eV, where ε is −0.74 + 7.0i across c and 0.49 + 6.9i along c."]}, "run_times": {"this_property": ["r²SCAN single point with independent-particle optics (10 atoms, 324 k-points, 162-point k-mesh for the optics, 149 bands, k·p interpolation between the k-points): 94 s on 4 vCPUs (AMD EPYC)."]}}